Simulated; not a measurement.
{"formula": "La2SnAs", "space_group": "Cmcm", "property": "plasma frequency and Fermi velocity", "method": {"name": "r²SCAN+rVV10", "program": "The DFT code and BoltzTraP2 26.3.1", "known_error": "In our tests on 28 metals, its plasma frequencies missed the measured ones by 13% in the median and were mostly too high, most of all in the magnets Fe and FeSn, at 1.7 and 2.6 times the measured."}, "notes": ["BoltzTraP2 interpolated the bands from 1023 irreducible k-points. The sums over the Fermi surface are at 300 K, without spin–orbit coupling. The plasma frequency is Drude's, unscreened. All electrons are taken to have one mean free path λ, which isn't calculated. Correlations that make electrons heavier are left out."], "structure": {"cell": {"a": 4.58, "b": 24.538, "c": 4.388}, "sites": [["La", "4c", 0, 0.0689, 0.25], ["La", "4c", 0, 0.3111, 0.25], ["Sn", "4c", 0, 0.458, 0.25], ["As", "4c", 0, 0.1892, 0.25]], "relaxed_in": "r²SCAN+rVV10", "starting_structure": "a calculated one from the Alexandria database"}, "values": {"plasma_frequency_eV": 2.19, "rms_fermi_velocity_1e5_m_per_s": 3.33, "resistivity_times_mean_free_path_1e-16_ohm_m2": 38.8, "lowest_plasma_frequency_eV": 1.69, "highest_plasma_frequency_eV": 2.79, "resistivity_times_mean_free_path_along_best_axis_1e-16_ohm_m2": 23.1, "resistivity_times_mean_free_path_along_worst_axis_1e-16_ohm_m2": 66.9}, "ground_state": {"method": "r²SCAN+rVV10", "program": "dft", "energy_above_hull_meV_per_atom": 20, "magnetic_order": "none"}, "notes_on_the_results": {"notes": ["The plasma frequency is 2.79 eV along c, 1.93 along a and 1.69 along b, with a root mean square of 2.19. On their own k-mesh, these sums have 0.51 states per eV and atom at the Fermi level.", "The resistivity times λ is 23.1 × 10⁻¹⁶ Ω m² along c, 52.7 along a and 66.9 along b, with a harmonic mean of 38.8."]}, "run_times": {"this_property": ["r²SCAN+rVV10 single point with band energies, 7 runs (8 atoms, 243 k-points): from 11 s (bands at 68 k-points) to 35 s (bands at 1,023 k-points) on 16 vCPUs (AMD EPYC), summing to 2.2 min.", "BoltzTraP2, band interpolation and Boltzmann transport, 4 runs (8 atoms, 5 bands): from 2 s (68 irreducible k-points) to 6 s (1,023 irreducible k-points) on 4 vCPUs (AMD EPYC), summing to 14 s.", "Together these used 37 vCPU-minutes."]}}